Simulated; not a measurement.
{"material": "amorphous As₃₁Sb₂₂Ge₁₂Te₃₅", "family": "selector and phase-change alloys", "design": {"base": "Te", "second": "As", "second_percent": 31, "third": "Ge", "third_percent": 12, "fourth": "Sb", "fourth_percent": 22}, "nominal_atomic_percent": {"As": 31.0, "Ge": 12.0, "Sb": 22.0, "Te": 35.0}, "method": "One cell of this glass, which learned potentials quenched from the melt and DFT then relaxed. One cell's values scatter about the glass's. The melts were cooled under a load, which was chosen to bring six trial glasses near their measured densities. So fast a quench leaves more disorder than a real glass has, and the composition may really crystallise or unmix. VASP then calculated the cells in r²SCAN+rVV10 at one k-point, without spin. A cell counts as relaxed if no force is over 0.15 eV/Å. A learned potential proposes how the ions follow a strain or a field, and directions in which it slides are pinned. That can leave one cell's modulus a fifth too high. The moduli are Voigt's averages, an upper bound. Neighbours are counted within 0.4 Å of the sum of their covalent radii but not across four-membered rings, and their means are over the atoms. The mean bond length averages each kind of bond's median. The formation energy is from the elements' crystals and molecules, whose runs had their own cutoff and k-meshes, with no correction. The electrons' responses are plain r²SCAN's. The spectrum is of independent electrons on a finer mesh, with the empty bands raised by HSE06's shift. Tauc's line is fitted where α is 100,000 to 400,000 per cm. The index is at 1550 nm, from that spectrum alone. The index leaves out the defects' absorption, below the Tauc gap or under 0.25 eV in r²SCAN. A nearly gapless cell's index can be a fifth from the others'.", "check_against_measurements": {"summary": "Against measurements on chalcogenide films and glasses, this method's mean error, and its root-mean-square error in a change, were: density 3% low and 4% (32 cases, and 1 with no value); Young's modulus 14% low and 20% (32 cases); index 7% high and 11% (18 cases); dielectric constant κ 4% high and 24% (8 cases, and 2 with no value); Tauc gap 22% low and 29% (27 cases). Over amorphous materials of all sorts, they were 1% high and 2% for 50 bond lengths, and 1% high and 13% for 53 coordination numbers. Between like materials the Tauc gap did no better than predicting no change. There were too few cases to judge dielectric constant κ. No formation energy or thermal conductivity was compared.", "properties": {"density": {"bar": "met", "least_change_taken_as_resolved": "10%"}, "Young's modulus": {"bar": "missed, with an error in a change of 20%, against a bar of 13% and 44% for predicting no change", "least_change_taken_as_resolved": "22%"}, "refractive index": {"bar": "missed, with an error in a change of 11%, against a bar of 3.5% and 22% for predicting no change", "least_change_taken_as_resolved": "13%"}, "mean bond length": {"bar": "missed, with an error in a change of 2.7% among films, against a bar of 2% and 22% for predicting no change", "least_change_taken_as_resolved": "4%"}, "mean coordination number": {"bar": "missed, with an error in a change of 13% (15% among films), against a bar of 10% and 69% for predicting no change", "least_change_taken_as_resolved": "17%"}}, "failed": {"Tauc gap, between like materials": "an error in a change of 29%, against a bar of 9% and 24% for predicting no change"}}, "atoms_in_the_cell": {"As": 30, "Ge": 12, "Sb": 22, "Te": 34}, "density_g_per_cm3": 5.551, "youngs_modulus_gpa": 23.08, "mean_coordination": 2.857, "mean_bond_length_angstrom": 2.695, "formation_energy_ev_per_atom": 0.069, "bulk_modulus_gpa": 20.996, "shear_modulus_gpa": 8.764, "failures": [], "structure_from_the_learned_potential": {"cubic_cell_side_angstrom": 14.318, "positions_angstrom": {"As": [[12.654, 6.273, 8.129], [3.404, 0.585, 8.078], [10.746, 5.157, 11.333], [9.165, 12.036, 2.979], [8.063, 13.847, 11.673], [0.532, 5.3, 11.714], [8.569, 0.071, 3.439], [3.751, 4.597, 5.378], [9.932, 11.427, 5.259], [11.724, 3.978, 7.732], [13.808, 1.411, 12.561], [1.546, 14.193, 4.587], [9.861, 1.055, 12.437], [7.432, 2.453, 13.701], [6.936, 13.829, 6.399], [3.472, 4.026, 11.501], [11.769, 3.199, 10.07], [7.14, 4.397, 12.182], [10.59, 7.593, 8.283], [6.983, 11.003, 2.531], [4.98, 5.38, 12.913], [3.305, 8.644, 11.275], [10.413, 13.922, 0.052], [4.373, 13.612, 9.866], [9.737, 1.307, 1.665], [9.143, 6.136, 9.679], [5.173, 13.245, 4.86], [6.107, 0.902, 12.308], [10.75, 10.147, 0.547], [10.369, 8.62, 2.437]], "Ge": [[3.275, 5.26, 9.345], [2.929, 8.15, 3.953], [4.505, 9.129, 0.537], [0.071, 1.054, 6.207], [5.603, 5.816, 4.15], [9.298, 4.221, 8.184], [3.115, 3.536, 7.564], [3.141, 13.289, 6.244], [10.999, 11.042, 10.045], [0.103, 10.642, 10.801], [12.835, 6.277, 10.65], [14.114, 4.688, 13.98]], "Sb": [[6.412, 13.961, 1.796], [11.922, 0.361, 10.84], [12.512, 12.482, 2.709], [11.613, 9.419, 4.668], [3.474, 1.571, 13.786], [3.185, 11.172, 9.651], [12.211, 2.13, 2.45], [5.827, 2.857, 10.421], [11.095, 6.057, 1.596], [7.707, 8.349, 2.653], [5.74, 7.438, 11.355], [5.629, 1.804, 7.088], [5.584, 10.622, 4.758], [6.702, 12.722, 8.863], [8.095, 12.592, 14.053], [1.463, 4.97, 3.953], [2.157, 12.012, 13.558], [0.121, 2.995, 10.48], [10.361, 8.141, 13.093], [9.307, 3.592, 4.172], [9.723, 7.421, 5.689], [12.365, 12.647, 6.974]], "Te": [[7.677, 4.751, 6.171], [13.005, 10.102, 8.522], [3.118, 10.444, 2.695], [13.317, 10.285, 1.087], [0.658, 7.469, 5.056], [8.271, 5.069, 2.047], [9.04, 9.72, 11.088], [13.954, 0.188, 1.447], [13.219, 8.499, 12.032], [1.931, 7.5, 9.33], [5.686, 10.083, 8.86], [2.343, 7.997, 13.606], [0.052, 14.043, 8.451], [3.123, 13.721, 1.294], [10.025, 13.042, 8.718], [11.817, 3.406, 14.069], [0.153, 11.905, 4.688], [1.557, 3.161, 0.899], [4.815, 11.2, 13.013], [8.028, 10.075, 6.432], [4.065, 2.032, 4.591], [11.917, 0.921, 5.386], [0.573, 3.598, 6.717], [5.677, 2.521, 1.374], [7.557, 7.968, 14.193], [12.365, 12.059, 12.068], [3.553, 6.274, 2.215], [11.588, 5.394, 4.461], [1.685, 14.265, 11.782], [8.554, 1.939, 9.103], [4.599, 7.656, 5.901], [2.343, 10.892, 6.932], [5.73, 6.044, 8.908], [14.01, 6.615, 1.377]]}}, "structure_relaxed_by_dft": {"cubic_cell_side_angstrom": 14.474, "positions_angstrom": {"As": [[12.794, 6.268, 8.184], [3.336, 0.601, 7.869], [10.905, 5.232, 11.426], [9.317, 12.171, 3.005], [8.069, 13.975, 11.837], [0.486, 5.254, 11.85], [8.76, 0.054, 3.47], [3.529, 4.576, 5.302], [9.99, 11.554, 5.322], [11.799, 3.982, 7.856], [13.867, 1.339, 12.694], [1.566, 14.075, 4.644], [9.963, 0.923, 12.607], [7.621, 2.718, 13.766], [6.911, 14.038, 6.235], [3.457, 4.023, 11.456], [11.791, 3.198, 10.184], [7.113, 4.455, 12.055], [10.765, 7.637, 8.37], [7.136, 11.161, 2.448], [4.957, 5.364, 12.892], [3.394, 8.836, 11.261], [10.537, 13.905, 0.05], [4.425, 14.221, 9.863], [9.889, 1.214, 1.612], [9.287, 6.205, 9.798], [5.149, 13.15, 4.848], [6.239, 1.054, 12.507], [10.952, 10.258, 0.595], [10.522, 8.719, 2.49]], "Ge": [[3.252, 5.295, 9.334], [2.901, 8.311, 4.047], [4.677, 9.48, 0.516], [0.074, 0.936, 6.196], [5.47, 5.899, 4.344], [9.358, 4.209, 8.337], [2.958, 3.542, 7.537], [3.166, 13.183, 6.329], [11.262, 10.955, 10.279], [0.227, 10.669, 11.139], [12.99, 6.342, 10.741], [14.242, 4.712, 14.162]], "Sb": [[6.62, 14.23, 1.8], [11.991, 0.216, 10.958], [12.717, 12.515, 2.847], [11.694, 9.535, 4.744], [3.578, 1.802, 13.905], [3.495, 11.611, 10.041], [12.313, 2.112, 2.484], [5.78, 2.752, 10.414], [11.243, 6.131, 1.701], [7.856, 8.489, 2.555], [5.727, 7.46, 11.438], [5.491, 1.791, 6.78], [5.685, 10.568, 4.606], [6.799, 13.413, 8.891], [8.149, 12.687, 14.192], [1.277, 5.109, 3.737], [2.15, 12.4, 13.959], [14.464, 2.964, 10.613], [10.656, 8.187, 13.36], [9.513, 3.664, 4.36], [9.764, 7.558, 5.825], [12.423, 12.672, 7.101]], "Te": [[7.816, 4.878, 6.261], [13.364, 10.141, 8.819], [3.169, 10.622, 2.681], [13.516, 10.378, 1.122], [0.546, 7.632, 4.952], [8.464, 5.016, 2.17], [9.269, 9.735, 11.445], [14.102, 0.131, 1.598], [13.556, 8.462, 12.295], [1.915, 7.537, 9.533], [6.03, 10.684, 9.131], [2.59, 8.274, 13.704], [14.421, 14.162, 8.498], [3.327, 14.22, 1.34], [10.085, 12.801, 8.942], [11.904, 3.456, 14.362], [0.152, 11.867, 4.867], [1.423, 3.111, 0.944], [4.786, 11.625, 13.221], [8.08, 10.158, 6.438], [3.931, 2.106, 4.375], [12.039, 0.685, 5.438], [0.424, 3.534, 6.636], [5.845, 2.693, 1.287], [7.778, 7.903, 14.279], [12.587, 12.172, 12.265], [3.571, 6.428, 2.277], [11.779, 5.546, 4.509], [1.698, 0.008, 12.02], [8.673, 1.868, 9.196], [4.456, 7.763, 6.119], [2.41, 10.94, 7.41], [5.712, 6.116, 8.963], [14.181, 6.723, 1.372]]}}, "run_times": ["melt and quench on a learned NEP in LAMMPS, and an anneal on PET-MAD-S 1.6, 6 runs (98 to 102 atoms): 755 to 1,100 s each on 4 vCPUs (AMD EPYC, Intel Xeon).", "r²SCAN+rVV10 relaxation in VASP, 6 runs (98 to 102 atoms): 557 to 2,045 s each on 16 vCPUs (AMD EPYC).", "r²SCAN response to a field in VASP (98 atoms): 2,069 s on 16 vCPUs (Intel Xeon).", "r²SCAN+rVV10 elastic constants in VASP, 6 runs (98 to 102 atoms): 745 to 2,220 s each on 16 vCPUs (AMD EPYC, Intel Xeon).", "HSE06 levels in VASP, 4 runs (98 to 102 atoms): 156 to 385 s each on 16 vCPUs (AMD EPYC, Intel Xeon).", "r²SCAN optical spectrum in VASP, 4 runs (98 to 102 atoms): 380 to 804 s each on 16 vCPUs (AMD EPYC, Intel Xeon).", "r²SCAN response to a field in VASP, with no result, 3 runs: 130 to 10,945 s each on 16 vCPUs (AMD EPYC)."]}